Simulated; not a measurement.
{"formula": "La5Sn4", "space_group": "Pnma", "property": "orbital make-up of the electronic states", "method": {"name": "r²SCAN, with Löwdin's projections of the states", "program": "our DFT code", "known_error": "In our tests on 61 crystals, our DFT code and VASP agreed within 0.05 eV on a centre and 1 point on a share nine times in ten, but another choice of orbitals often changes a share by 10 to 60% of itself, and typically moves a centre by 0.1 eV, or by 0.3 for an early metal's d and 0.7 for a metal's p."}, "notes": ["Our DFT code projects the states on free atoms' orbitals, made orthogonal by Löwdin's method, and our own script averages over energy, so counts and shares are approximate.", "A shell's centre is the mean energy of the middle 80% of its filled states, over all its element's atoms, and its marks are the means around their 10% and 90% points. Its count includes its share of the bonds, so a formally empty shell has one too.", "Energies are from the Fermi level, and states are counted down to −12 eV, or −17 for La 5d, Sn 5s and Sn 5p. A shell may have gaps between its marks, so its centre is a mean and needn't be a level. Weight in a distant band can pull a mark far out, and the centre too.", "Densities of states are of both spins, and are converged to about 5%, except beside narrow peaks and in dips. Those at the Fermi level are averaged over about 0.1 eV, so beside a steep edge they take in its tail.", "The rest of the states lies in shells that aren't named, such as most elements' outer s, or in no orbital, as between the atoms. Most metals' empty p shells aren't projected on, so their neighbours' counts and shares take in part of that weight.", "The d shell of La is wide enough to take in part of the neighbours' states, so its weight in the filled states and at the Fermi level can be too high.", "The f shell of La is empty in the free atom, so its count is mixed in from other states, and its weight in the filled states and at the Fermi level depends much on the projection.", "These states are calculated without spin–orbit coupling, which would split Sn 5p.", "The remaining notes are on the crystal's structure and ground state.", "r²SCAN can give a metal moments that are too large, or that the real one lacks, and can choose the wrong order."], "caution": "The crystal's structure or ground state is in some doubt; see the notes after the results.", "values": {"filled_shells": {"La 5d": {"electrons_per_atom": 2.0, "centre_eV": -1.73, "lower_mark_eV": -5.6, "upper_mark_eV": -0.5}, "La 4f": {"electrons_per_atom": 0.1, "centre_eV": -1.11, "lower_mark_eV": -3.5, "upper_mark_eV": -0.4}, "Sn 5s": {"electrons_per_atom": 1.4, "centre_eV": -6.91, "lower_mark_eV": -8.0, "upper_mark_eV": -5.7}, "Sn 5p": {"electrons_per_atom": 3.0, "centre_eV": -1.59, "lower_mark_eV": -2.8, "upper_mark_eV": -0.6}}, "states_at_the_fermi_level_per_eV_per_atom": 0.32, "mean_states_per_eV_per_atom_in_ranges_from_the_fermi_level": {"−1.5 to 0 eV": 0.91, "−0.3 to 0 eV": 0.26, "0 to 0.3 eV": 0.78, "0 to 1.5 eV": 1.04}, "shares_at_the_fermi_level_percent": {"La 5d": 76, "Sn 5p": 14, "La 4f": 5, "Sn 5s": 1, "the rest": 4}, "states_at_the_fermi_level_per_eV_per_atom_of_its_element": {"La 5d": 0.44, "La 4f": 0.029, "Sn 5s": 0.008, "Sn 5p": 0.1}}, "structure": {"cell": {"a": 8.573, "b": 16.369, "c": 8.65}, "sites": [["La", "4c", 0.2181, 0.25, 0.003], ["La", "8d", 0.0376, 0.1031, 0.6777], ["La", "8d", 0.1104, 0.6153, 0.8378], ["Sn", "4c", 0.092, 0.25, 0.3861], ["Sn", "4c", 0.3373, 0.25, 0.6348], ["Sn", "8d", 0.2276, 0.045, 0.026]], "relaxed_in": "r²SCAN", "starting_structure": "a calculated one from the Materials Project"}, "ground_state": {"method": "r²SCAN", "program": "our DFT code", "energy_above_hull_meV_per_atom": 0, "magnetic_order": "ferromagnetic", "kind_of_order_is_decided_in_this_method": false}, "notes_on_the_results": {"notes": ["Within 1.5 eV of the Fermi level the density of states, per eV and atom and averaged over about 0.1 eV, is highest (2.81) at the upper end of that range. Within 1.5 eV of the Fermi level it is lowest (0.21) at −0.10 eV.", "The remaining notes are on the crystal's structure and ground state.", "The magnetic order is undecided, since a rougher run with opposed spins, which are slight within the atomic spheres, ended near or below parallel spins and wasn't followed up."]}, "run_times": {"this_property": ["Our DFT code, r²SCAN single point with density of states (36 atoms, 48 k-points, 256-point k-mesh for the density of states, spin-polarised): 18 min on 16 vCPUs (AMD EPYC)."]}}